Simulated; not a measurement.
{"formula": "Mg3Au4Zn", "space_group": "P4/mmm", "property": "plasma frequency and Fermi velocity", "method": {"name": "r²SCAN", "program": "The DFT code and BoltzTraP2 26.3.1", "known_error": "In our tests on 28 metals, its plasma frequencies missed the measured ones by 13% in the median and were mostly too high, most of all in the magnets Fe and FeSn, at 1.7 and 2.6 times the measured."}, "notes": ["BoltzTraP2 interpolated the bands from 2400 irreducible k-points. The sums over the Fermi surface are at 300 K, without spin–orbit coupling. The plasma frequency is Drude's, unscreened. All electrons are taken to have one mean free path λ, which isn't calculated. Correlations that make electrons heavier are left out."], "structure": {"cell": {"a": 3.263, "c": 12.778}, "sites": [["Mg", "1a", 0, 0, 0], ["Mg", "2g", 0, 0, 0.2562], ["Au", "2h", 0.5, 0.5, 0.1287], ["Au", "2h", 0.5, 0.5, 0.3833], ["Zn", "1b", 0, 0, 0.5]], "relaxed_in": "r²SCAN", "starting_structure": "a calculated one from the Alexandria database"}, "values": {"plasma_frequency_eV": 8.13, "rms_fermi_velocity_1e5_m_per_s": 13.0, "resistivity_times_mean_free_path_1e-16_ohm_m2": 9.97, "lowest_plasma_frequency_eV": 7.36, "highest_plasma_frequency_eV": 8.49, "resistivity_times_mean_free_path_along_best_axis_1e-16_ohm_m2": 9.23, "resistivity_times_mean_free_path_along_worst_axis_1e-16_ohm_m2": 11.9}, "ground_state": {"method": "r²SCAN", "program": "dft", "energy_above_hull_meV_per_atom": 4, "magnetic_order": "none"}, "notes_on_the_results": {"notes": ["The plasma frequency is 8.49 eV in the ab plane and 7.36 along c, with a root mean square of 8.13. On their own k-mesh, these sums have 0.25 states per eV and atom at the Fermi level.", "The resistivity times λ is 9.23 × 10⁻¹⁶ Ω m² in the ab plane and 11.9 along c, with a harmonic mean of 9.97."]}, "run_times": {"this_property": ["r²SCAN single point with band energies, 2 runs (8 atoms, 324 k-points): 12 s (bands at 72 k-points) and 20 s (bands at 162 k-points) on 4 vCPUs (AMD EPYC).", "r²SCAN single point with band energies, 8 runs (8 atoms, 324 k-points): from 9 s (bands at 320 k-points) to 20 s (bands at 1,200 k-points) on 16 vCPUs (AMD EPYC), summing to 1.7 min.", "BoltzTraP2, band interpolation and Boltzmann transport, 5 runs (8 atoms, 6 bands): from 12 s (360 irreducible k-points) to 53 s (2,400 irreducible k-points) on 4 vCPUs (AMD EPYC), summing to 1.9 min.", "Together these used 37 vCPU-minutes."]}}